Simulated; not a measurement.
{"formula": "Ag3IBr2", "space_group": "Imm2", "property": "orbital make-up of the electronic states", "method": {"name": "r²SCAN+rVV10, with Löwdin's projections of the states", "program": "our DFT code", "known_error": "In our tests on 61 crystals, our DFT code and VASP agreed within 0.05 eV on a centre and 1 point on a share nine times in ten, but another choice of orbitals often changes a share by 10 to 60% of itself, and typically moves a centre by 0.1 eV, or by 0.3 for an early metal's d and 0.7 for a metal's p."}, "notes": ["Our DFT code projects the states on free atoms' orbitals, made orthogonal by Löwdin's method, and our own script averages over energy, so counts and shares are approximate.", "A shell's centre is the mean energy of the middle 80% of its filled states, over all its element's atoms, and its marks are the means around their 10% and 90% points. Its count includes its share of the bonds, so a formally empty shell has one too.", "Energies are from the valence-band top, and states are counted down to −12 eV, or −17 for I 5p and Br 4p. A shell may have gaps between its marks, so its centre is a mean and needn't be a level. Weight in a distant band can pull a mark far out, and the centre too.", "The shares of the highest filled and the lowest empty state are means over any states that are degenerate with them. Those within 0.3 eV can differ, since a flatter band nearby can outweigh that state.", "These states are calculated without spin–orbit coupling, which would split Br 4p and I 5p.", "The remaining notes are on the crystal's structure and ground state.", "r²SCAN+rVV10 puts Cu's and Ag's filled d levels too high, so such a compound's gap is typically 1 to 2 eV too narrow, and can close.", "With spin–orbit coupling a gap in r²SCAN+rVV10 is usually too narrow, so it needn't be nearer the real one than the gap without."], "caution": "Some of these results are doubtful; see the notes after them.", "values": {"filled_shells": {"Ag 4d": {"electrons_per_atom": 9.9, "centre_eV": -2.69, "lower_mark_eV": -4.1, "upper_mark_eV": -1.1}, "I 5p": {"electrons_per_atom": 5.4, "centre_eV": -2.53, "lower_mark_eV": -4.1, "upper_mark_eV": -0.5}, "Br 4p": {"electrons_per_atom": 5.6, "centre_eV": -3.09, "lower_mark_eV": -4.4, "upper_mark_eV": -0.8}}, "shares_within_0.3_eV_of_the_valence_band_top_percent": {"Ag 4d": 39, "Br 4p": 30, "I 5p": 30, "the rest": 1}, "shares_within_0.3_eV_of_the_conduction_band_bottom_percent": {"Br 4p": 3, "I 5p": 2, "Ag 4d": 1, "the rest": 93}, "shares_of_the_highest_filled_state_percent": {"Ag 4d": 38, "Br 4p": 33, "I 5p": 28}, "shares_of_the_lowest_empty_state_percent": {"the rest": 100}}, "structure": {"cell": {"a": 4.54, "b": 13.547, "c": 6.077}, "sites": [["Ag", "2a", 0, 0, 0], ["Ag", "4d", 0, 0.3326, 0.0402], ["I", "2b", 0, 0.5, 0.7721], ["Br", "4d", 0, 0.1713, 0.7766]], "relaxed_in": "r²SCAN+rVV10", "starting_structure": "a calculated one from the Alexandria database"}, "ground_state": {"method": "r²SCAN+rVV10", "program": "our DFT code", "energy_above_hull_meV_per_atom": 59, "magnetic_order": "none"}, "notes_on_the_results": {"notes": ["The rest of the states lies in shells that aren't named, such as most elements' outer s, or in no orbital, as between the atoms. At the conduction-band bottom it is so large that the named shells are a poor description. Most metals' empty p shells aren't projected on, so their neighbours' counts and shares take in part of that weight."]}, "run_times": {"this_property": ["Our DFT code, r²SCAN+rVV10 single point with density of states (6 atoms, 6×6×6 k-mesh, 13×13×13 k-mesh for the density of states): 35 s on 16 vCPUs (Intel Xeon)."]}}